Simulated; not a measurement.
{"formula": "Bi2GeO5", "space_group": "Cmc2_1", "property": "point defect", "of": {"defect": "N on O's site", "site": ["O", "4a", 0, 0.4163, 0.7719]}, "method": {"name": "HSE06 supercell at one k-point, with the atoms relaxed from where r²SCAN left them after a search in PBEsol, and corrected for its size, with r²SCAN's changes of energy in a larger supercell of 144 atoms", "program": "VASP 6.6.1, with our DFT code for the band gap and the permittivities, and pydefect 0.10.1 for the correction", "known_error": "Only two deep acceptors' levels were checked, which were 0.06 and 0.13 eV deeper than measured; those tests had no larger supercell and no relaxation in the hybrid."}, "notes": ["Only the nearest neighbours are listed, so longer bonds may be left out. An element's sites are numbered in the order in which the structure lists them.", "In such a compound of Bi, HSE06's gap may be too wide as well as too narrow, and the levels' depths err with it.", "The remaining notes are on the crystal's structure and ground state.", "With spin–orbit coupling a gap in r²SCAN is usually too narrow, so it needn't be nearer the real one than the gap without."], "caution": "Some of these results are doubtful; see the notes after them.", "values": {"host_band_gap_eV": 3.79}, "structure": {"cell": {"a": 15.722, "b": 5.519, "c": 5.401}, "sites": [["Bi", "8b", 0.1684, 0.2193, 0], ["Ge", "4a", 0, 0.3138, 0.4578], ["O", "4a", 0, 0.4163, 0.7719], ["O", "8b", 0.0959, 0.1682, 0.4065], ["O", "8b", 0.2481, 0.0146, 0.7236]], "relaxed_in": "r²SCAN", "starting_structure": "a calculated one from the Materials Project"}, "ground_state": {"method": "r²SCAN", "program": "our DFT code", "energy_above_hull_meV_per_atom": 9, "magnetic_order": "none"}, "notes_on_the_results": {"notes": ["Charges from +1 to −1 were calculated, in a supercell of 64 atoms whose images lie 9.9 Å apart. There, at one mean-value k-point, away from Γ, VASP relaxed 81 defect structures with PBEsol, and then, with r²SCAN, the best at each charge that the defect held. A relaxation stops, often at its first step in the second functional, once it is predicted to gain under 4 meV more in the first or 8 meV in the second, and that gain is counted. One that runs out of steps may have up to 50 meV left. The size correction (after Kumagai and Oba) uses a static permittivity of 21 to 41 by axis. Each of three sites of O had its own search through the charges. The numbers here are for the site O1, on which the defect costs least in r²SCAN, to within 0.05 eV, at a charge of 0.", "VASP then relaxed the perfect cell and four of the defect's structures in HSE06, on the same lattice. The perfect cell's atoms moved by up to 0.03 Å, which gained 0.09 eV, and the defect's structures were given the same moves beforehand. The valence-band top is the perfect cell's highest level, moved by r²SCAN's step from its k-point to the true top. The gap of 3.79 eV is HSE06's by our DFT code on r²SCAN's structure, plus the 0.03 eV by which relaxing widened it at the cell's k-point. These values leave out spin–orbit coupling, which narrows the ground state's gap by 0.27 eV.", "With r²SCAN, VASP also relaxed the states that are stable or nearly so in a larger supercell, of 144 atoms whose images lie 12.6 Å apart, and corrected them likewise. That changed their energies by −0.18 eV at +1, +0.01 eV at 0 and −0.01 eV at −1. HSE06 wasn't run in that cell, and its energies at those charges are given the same changes. A still larger cell might move a level by up to as much again, either way.", "As the Fermi level rises through the gap, the defect's charge goes from +1 to 0, then −1. (+1/0) lies 0.95 eV above the valence-band top and 2.84 eV below the conduction-band bottom. (0/−1) lies 1.20 eV above the valence-band top and 2.59 eV below the conduction-band bottom.", "Counting from the valence-band top, the study from r²SCAN's energies, in HSE06's gap of 3.76 eV on r²SCAN's structure, has (+1/0) at 0.69 eV; (0/−1) at 1.30 eV.", "At a charge of −1, it has 2 Ge at 1.80 Å, where O had 2 Ge at 1.79 Å. At a charge of 0, with one unpaired electron and 68% of the atoms' spin on one N, it has 2 Ge at 1.88 Å, where O had 2 Ge at 1.79 Å. At a charge of +1, it has 2 Ge at 1.87 to 1.90 Å and 1 Bi at 2.24 Å, where O had 2 Ge at 1.79 Å, and lies 0.8 Å off the site.", "The defect's own relaxation in HSE06 gained 0.67 eV at +1, 0.02 eV at 0 and 0.01 eV at −1.", "At a charge of 0 the defect can capture an electron from the conduction-band bottom, which frees 2.59 eV. The atoms then move, by 2.1 amu^½ Å in mass-weighted distance, and give 0.80 eV to phonons, so the emission peaks at 1.79 eV. Of that relaxation, 0.33 eV is the correction for the cell's size, mostly for the ions' polarisation beyond it. The motion and its forces are only those within the cell. By the forces that set off that motion, the phonons' mean energy is 62 meV, and so the Huang–Rhys factor is 13. That makes the band 0.52 eV wide at half its height in the cold, and 0.57 eV at 300 K. The two states' parabolas cross 1.00 eV up, which is the classical barrier to capture without light. Any error in HSE06's gap passes into these energies. Stiff modes rule the phonons' mean energy, so the Huang–Rhys factor is a lower bound. In our one test, HSE06 put the emission of C in GaN 0.6 eV too low.", "The levels on the other sites are only for information, and are from r²SCAN's energies in the first supercell, counted from HSE06's valence-band top. On O2 it costs 0.44 eV more in mid-gap, and has (+3/+2) at 0.82 eV; (+2/−1) at 1.42 eV. On O3 it costs 0.52 eV more in mid-gap, and has (+3/+2) at 1.19 eV; (+2/−1) at 1.47 eV.", "The remaining notes are on the crystal's structure and ground state.", "Learned potentials relaxed some other structures of this formula and put them higher, and DFT didn't calculate them, so one may still be lower.", "Without spin–orbit coupling, a wide gap in r²SCAN of an oxide of Bi is typically within about 10% of the measured edge of absorption."]}, "run_times": {"this_property": ["Our DFT code, r²SCAN single point (16 atoms, 36 k-points): 23 s on 4 vCPUs (Intel Xeon).", "Our DFT code, HSE06 single point with band energies (16 atoms, 24 k-points, bands at 2 k-points): 41 s on 16 vCPUs (AMD EPYC).", "Our DFT code, r²SCAN single point with band energies (16 atoms, 100 k-points, bands at 4 k-points): 21 s on 4 vCPUs (AMD EPYC).", "Our DFT code, r²SCAN DFPT Γ-point phonons, permittivity and Born charges with their ground state (16 atoms, 36 k-points, further k-points of its own for the field's response): 37 s on 16 vCPUs (AMD EPYC).", "Our DFT code, r²SCAN DFPT Γ-point phonons with their ground state (16 atoms, 200 k-points): 93 s on 16 vCPUs (AMD EPYC).", "pydefect, finite-size charge corrections, 103 runs: 2 to 6 s each on 4 vCPUs, summing to 3.9 min.", "Its runs, timed or not, include those on the perfect crystal, and the semilocal search for the defect's structures."]}}